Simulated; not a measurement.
{"formula": "Mg9AgIn2", "space_group": "P4/mmm", "property": "relaxed structure and formation energy", "method": {"name": "r²SCAN", "program": "dft", "known_error": "On alloys and other crystals with few anions or none in our tests, it missed measured formation enthalpies by 0.05 eV per atom and volumes by 1.5% on average. Its competing phases and elements may have used any of our builds. Put on one zero, their energies agreed within 0.13 meV per atom in nine of ten, but about one magnetic run in fifty ended in another state."}, "notes": ["A learned potential took the relaxation's first steps, and DFT finished it. No distortion of lower symmetry was looked for, except any that an order of spins or orbitals brings, so the crystal may be unstable against one.", "The hull is built from a list of measured and predicted phases of these elements, in the same method. Most of those were relaxed by a learned potential and then loosely by DFT, which in a few left the potential's cell as it was.", "In our tests the cohesive energies of 22 transition metals missed by 0.4 eV per atom on average, and a compound carries its elements' errors in proportion.", "The states at the Fermi level are averaged over about 0.1 eV.", "A label such as Mg1 counts that element's sites, in the structure's order.", "The formation energy is relative to hcp Mg, fcc Ag and tetragonal In.", "Our list of phases has no other structure of this formula, so none was compared."], "values": {"formation_energy_eV_per_atom": -0.094, "energy_above_hull_meV_per_atom": 24, "cohesive_energy_eV_per_atom": 2.02, "band_gap_eV": 0.0, "states_at_fermi_level_per_eV_per_atom": 0.39, "unenhanced_sommerfeld_coefficient_mJ_per_K2_per_mol_of_atoms": 0.92, "density_g_per_cm3": 3.59, "volume_Å3_per_atom": 21.44, "magnetic_order": "none", "dimensions_of_bonding": 3, "is_polar": false, "nearest_neighbours_Å": {"Mg–Ag": 3.04, "Mg–Mg": 3.04, "Mg–In": 3.12}, "neighbours": {"Mg1": "8 Mg at 3.04 Å and 4 Ag at 3.12 Å [cuboctahedron]", "Mg2": "8 Mg (4 at 3.12 and 4 at 3.16 Å) and 4 In at 3.15 Å [cuboctahedron]", "Mg3": "4 In at 3.12 Å and 8 Mg (4 at 3.15 and 4 at 3.16 Å) [cuboctahedron]", "Mg4": "8 Mg (2 at 3.04, 4 at 3.12 and 2 at 3.15 Å), 2 Ag at 3.04 Å and 2 In at 3.16 Å [cuboctahedron]", "Ag": "12 Mg (8 at 3.04 and 4 at 3.12 Å) [cuboctahedron]", "In": "12 Mg (4 at 3.12, 4 at 3.15 and 4 at 3.16 Å) [cuboctahedron]"}, "lowest_mixture_of_other_formulas": [{"formula": "Mg3In", "space_group": "Pm-3m", "share_of_atoms": 0.538, "formation_energy_eV_per_atom": -0.111, "structure_is_from": "the Materials Project"}, {"formula": "Mg26Ag7", "space_group": "Fm-3", "share_of_atoms": 0.317, "formation_energy_eV_per_atom": -0.117, "structure_is_from": "the Materials Project"}, {"formula": "Mg6AgIn2", "space_group": "P-62m", "share_of_atoms": 0.144, "formation_energy_eV_per_atom": -0.145, "structure_is_from": "Alexandria"}], "energy_above_that_mixture_meV_per_atom": 24}, "structure": {"cell": {"a": 4.419, "c": 13.175}, "sites": [["Mg", "1a", 0, 0, 0], ["Mg", "2e", 0, 0.5, 0.5], ["Mg", "2g", 0, 0, 0.3285], ["Mg", "4i", 0, 0.5, 0.158], ["Ag", "1c", 0.5, 0.5, 0], ["In", "2h", 0.5, 0.5, 0.3291]], "relaxed_in": "r²SCAN", "before_relaxation": {"source": "a calculated one from the Alexandria database", "space_group": "P4/mmm", "cell": {"a": 4.437, "c": 13.35}, "sites": [["Mg", "1a", 0, 0, 0], ["Mg", "2e", 0, 0.5, 0.5], ["Mg", "2g", 0, 0, 0.3279], ["Mg", "4i", 0, 0.5, 0.1562], ["Ag", "1c", 0.5, 0.5, 0], ["In", "2h", 0.5, 0.5, 0.3284]]}}, "notes_on_the_results": {"notes": ["The relaxed crystal is itself among the listed phases, one from Alexandria.", "No moments survive from a start with parallel spins."]}, "run_times": {"relaxation_and_ground_state": ["The learned potential PET-MAD, first guess at the structure, which DFT may not use (12 atoms): 15 s on 4 vCPUs (AMD EPYC).", "r²SCAN single point, 4 runs (12 atoms): from 9 s (128 k-points, light settings) to 21 s (384 k-points) on 4 vCPUs (AMD EPYC), summing to 57 s.", "r²SCAN relaxation (12 atoms, 144 k-points, 4 steps): 9 s on 16 vCPUs (AMD EPYC).", "r²SCAN single point with band energies (12 atoms, 243 k-points, bands at 111 k-points): 9 s on 16 vCPUs (AMD EPYC).", "Together these used 9.6 vCPU-minutes."]}}